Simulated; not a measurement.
{"formula": "C16H10Cl4O6Zn", "space_group": "P-1", "property": "point defect", "of": {"defect": "Cl vacancy", "site_is_one_of": [["Cl", "2i", 0.0276, 0.3059, 0.669], ["Cl", "2i", 0.1517, 0.8416, 0.1178], ["Cl", "2i", 0.2622, 0.3445, 0.9925], ["Cl", "2i", 0.3036, 0.5222, 0.1378]]}, "method": {"name": "r²SCAN+rVV10 supercell at one k-point, searched from several starting structures in PBEsol, corrected for its size, and set against HSE06's band edges", "program": "VASP 6.6.1, with our DFT code for the band edges and the permittivity, and pydefect 0.10.1 for the correction", "known_error": "Seven anion vacancies' levels were 0.6 eV from measured ones on average; formation energies were 0.5 eV off for Schottky and Frenkel pairs, nearly all in halides, and a like calculation of neutral oxygen vacancies was 0.8 eV off."}, "notes": ["The remaining notes are on the crystal's structure and ground state.", "The gap in r²SCAN+rVV10 is typically 20 to 30% too narrow, by our tests."], "caution": "Some of these results are doubtful; see the notes after them.", "structure": {"cell": {"a": 4.666, "b": 10.249, "c": 18.537, "alpha": 80.19, "beta": 90.49, "gamma": 83.2}, "sites": [["Zn", "2i", 0.1704, 0.0373, 0.4127], ["H", "2i", 0.1682, 0.6113, 0.9017], ["H", "2i", 0.1877, 0.6021, 0.4598], ["H", "2i", 0.2365, 0.3355, 0.2662], ["H", "2i", 0.3412, 0.063, 0.0252], ["H", "2i", 0.3099, 0.3247, 0.8016], ["H", "2i", 0.39, 0.7678, 0.8109], ["H", "2i", 0.3754, 0.0814, 0.2372], ["H", "2i", 0.425, 0.9129, 0.2777], ["H", "2i", 0.4993, 0.6251, 0.5091], ["H", "2i", 0.4541, 0.3063, 0.3895], ["C", "2i", 0.0532, 0.0107, 0.112], ["C", "2i", 0.1039, 0.7172, 0.8974], ["C", "2i", 0.1007, 0.2354, 0.0567], ["C", "2i", 0.1392, 0.7733, 0.5099], ["C", "2i", 0.1555, 0.9438, 0.8411], ["C", "2i", 0.1811, 0.0994, 0.0611], ["C", "2i", 0.2299, 0.8069, 0.8461], ["C", "2i", 0.2426, 0.4218, 0.6897], ["C", "2i", 0.2638, 0.6295, 0.5104], ["C", "2i", 0.3016, 0.5265, 0.635], ["C", "2i", 0.3, 0.97, 0.6756], ["C", "2i", 0.3593, 0.4063, 0.7601], ["C", "2i", 0.3881, 0.4017, 0.2784], ["C", "2i", 0.4596, 0.0014, 0.7411], ["C", "2i", 0.4562, 0.5042, 0.2248], ["C", "2i", 0.489, 0.6138, 0.6517], ["O", "2i", 0.0304, 0.9717, 0.6787], ["O", "2i", 0.0623, 0.2019, 0.4479], ["O", "2i", 0.1734, 0.5353, 0.5678], ["O", "2i", 0.2517, 0.8564, 0.4645], ["O", "2i", 0.2729, 0.0394, 0.795], ["O", "2i", 0.435, 0.9455, 0.6197], ["Cl", "2i", 0.0276, 0.3059, 0.669], ["Cl", "2i", 0.1517, 0.8416, 0.1178], ["Cl", "2i", 0.2622, 0.3445, 0.9925], ["Cl", "2i", 0.3036, 0.5222, 0.1378]], "relaxed_in": "r²SCAN+rVV10", "starting_structure": "a measured one from the Crystallography Open Database"}, "values": {"stable_charges": null, "transition_levels": null, "formation_energy_with_fermi_level_at_valence_band_top_eV": null, "formation_energy_with_fermi_level_in_mid_gap_eV": null}, "ground_state": {"method": "r²SCAN+rVV10", "program": "our DFT code", "energy_above_hull_meV_per_atom": 284, "magnetic_order": "none"}, "notes_on_the_results": {"notes": ["Charges from +3 to −1 were calculated, in a supercell of 148 atoms whose images lie 9.3 Å apart. There, at one mean-value k-point, away from Γ, VASP relaxed eleven defect structures with PBEsol, and then, with r²SCAN+rVV10, the best at each charge that the defect held. A relaxation stops, often at its first step in the second functional, once it is predicted to gain under 4 meV more in the first or 8 meV in the second, and that gain is counted. One that runs out of steps may have up to 50 meV left. The size correction (after Kumagai and Oba) uses a static permittivity of 3.1 to 3.9 by axis. Of the four sites that Cl has, only three were calculated.", "The band edges are HSE06's, by our DFT code, 4.3 eV apart. Aligned by the mean electrostatic potential, HSE06's valence-band top lies 0.43 eV below r²SCAN+rVV10's, and its conduction-band bottom 0.44 eV above r²SCAN+rVV10's, whose gap is 3.42 eV with the supercell's settings. Unless it is said below, a deep level stays put while those edges move, so its depth changes by that edge's shift.", "The defect's levels aren't settled, since at a charge of +2 a run didn't finish or didn't settle.", "The study goes on without counting those runs of the defect, so none of the numbers below is settled. That leaves no calculated state at a charge of +2, though one there may be stable. It may lie far lower, so any formation energy below may be far too high, and any charge beyond those that were calculated is a guess. As the Fermi level rises through the gap, the defect's charge goes from 0 to −1. (0/−1) lies 3.51 eV above the valence-band top and 0.77 eV below the conduction-band bottom.", "At a charge of 0, with one unpaired electron and 71% of the atoms' spin on one C, its nearest C (at first 1.73 Å away) moves about 0.05 Å outwards. At a charge of −1, its nearest C (at first 1.73 Å away) moves about 0.2 Å inwards.", "Formation energy, not settled: 2.11 eV with the Fermi level in mid-gap (2.11 eV at the valence-band top and 1.33 eV at the conduction-band bottom), with a chemical potential, counted from the element at 0 K, of −0.96 eV for Cl, in equilibrium with elemental C, solid CO₂ from the Materials Project, solid (H₃O)Cl from the Materials Project and solid (H₃O)Cl·2H₂O from the Materials Project. By these energies the crystal can't form from Cl₂, H₂ and O₂ at 1000 K and 1 bar (−1.20 eV for Cl, −0.71 eV for H and −1.10 eV for O), so, of the growths that its competing phases allow, the one that needs the least of those gases is taken, whether or not it is the best. These energies put the crystal 284 meV per atom above its competing phases of other formulas, so it is taken as level with them, which narrows the chemical potentials' range or fixes them.", "At a charge of −1 the defect can capture a hole from the valence-band top, which frees 3.51 eV. Its luminescence isn't settled, since its levels aren't, so these numbers are only for information. The atoms then move, by 2.1 amu^½ Å in mass-weighted distance, and give 0.47 eV to phonons, so the emission peaks at 3.04 eV. Of that relaxation, 0.08 eV is the correction for the cell's size, mostly for the ions' polarisation beyond it. The motion and its forces are only those within the cell. By the forces that set off that motion, the phonons' mean energy is 111 meV, and so the Huang–Rhys factor is 4.2. That makes the band 0.54 eV wide at half its height in the cold, and 0.54 eV at 300 K. The two states' parabolas cross 5.0 eV up, which is the classical barrier to capture without light. Any error in HSE06's gap passes into these energies.", "At a charge of +2 at least one starting structure didn't settle, or rearranged the whole cell, and is left out. It didn't settle on every site, so a lower one may have been missed.", "The remaining notes are on the crystal's structure and ground state.", "Its volume ends 5% smaller than in the measured structure from which it began. The calculation leaves out thermal and zero-point expansion."]}, "run_times": {"this_property": ["Our DFT code, r²SCAN single point, 2 runs (74 atoms): 9 s (12 k-points) and 27 s (48 k-points) on 16 vCPUs (AMD EPYC).", "Our DFT code, r²SCAN single point with band energies, 3 runs (74 atoms): from 15 s (30 k-points, bands at 4 k-points) to 23 s (12 k-points, bands at 22 k-points) on 16 vCPUs (AMD EPYC), summing to 61 s.", "Our DFT code, HSE06 single point with band energies (74 atoms, 8 k-points, bands at 2 k-points): 6.5 min on 32 vCPUs (Intel Xeon).", "Our DFT code, r²SCAN DFPT Γ-point phonons, permittivity and Born charges with their ground state (74 atoms, 12 k-points, further k-points of its own for the field's response): 3.3 min on 16 vCPUs (AMD EPYC).", "pydefect, finite-size charge corrections, 8 runs: 2 to 3 s each on 4 vCPUs, summing to 21 s.", "Its runs, timed or not, include those on the perfect crystal, and any on an element, but not those behind its hull of competing phases."]}}